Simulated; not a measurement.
{"formula": "CaLa2RuC4", "space_group": "C2/m", "property": "plasma frequency and Fermi velocity", "method": {"name": "r²SCAN", "program": "The DFT code and BoltzTraP2 26.3.1", "known_error": "In our tests on 28 metals, its plasma frequencies missed the measured ones by 13% in the median and were mostly too high, most of all in the magnets Fe and FeSn, at 1.7 and 2.6 times the measured."}, "notes": ["BoltzTraP2 interpolated the bands from 1225 irreducible k-points. The sums over the Fermi surface are at 300 K, without spin–orbit coupling. The plasma frequency is Drude's, unscreened. All electrons are taken to have one mean free path λ, which isn't calculated. Correlations that make electrons heavier are left out."], "values": {"plasma_frequency_eV": 2.71, "rms_fermi_velocity_1e5_m_per_s": 3.58, "resistivity_times_mean_free_path_1e-16_ohm_m2": 25.2, "lowest_plasma_frequency_eV": 2.0, "highest_plasma_frequency_eV": 3.34, "resistivity_times_mean_free_path_along_best_axis_1e-16_ohm_m2": 16.7, "resistivity_times_mean_free_path_along_worst_axis_1e-16_ohm_m2": 44.6}, "structure": {"cell": {"a": 16.809, "b": 3.681, "c": 4.418, "beta": 97.4}, "sites": [["Ca", "2a", 0, 0, 0], ["La", "4i", 0.1709, 0, 0.719], ["Ru", "2d", 0, 0.5, 0.5], ["C", "4i", 0.3263, 0, 0.7715], ["C", "4i", 0.3999, 0, 0.6959]], "relaxed_in": "r²SCAN", "starting_structure": "a calculated one from the Open Quantum Materials Database"}, "ground_state": {"method": "r²SCAN", "program": "dft", "energy_above_hull_meV_per_atom": 76, "magnetic_order": "none"}, "notes_on_the_results": {"notes": ["The plasma frequency is 3.34 eV at 8° from [10−1], 2.61 along b and 2.00 at 22° from the normal to the ab plane, with a root mean square of 2.71. On their own k-mesh, these sums have 0.37 states per eV and atom at the Fermi level.", "The resistivity times λ is 16.7 × 10⁻¹⁶ Ω m² at 6° from [10−1], 27.1 along b and 44.6 at 21° from the normal to the ab plane, with a harmonic mean of 25.2."]}, "run_times": {"this_property": ["r²SCAN single point with band energies, 5 runs (8 atoms, 336 k-points): from 10 s (bands at 162 k-points) to 19 s (bands at 1,225 k-points) on 16 vCPUs (AMD EPYC), summing to 62 s.", "BoltzTraP2, band interpolation and Boltzmann transport, 3 runs (8 atoms, 3 bands): from 3 s (162 irreducible k-points) to 9 s (1,225 irreducible k-points) on 4 vCPUs (AMD EPYC), summing to 16 s.", "Together these used 18 vCPU-minutes."]}}